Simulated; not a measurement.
{"formula": "H5As3O10", "space_group": "P-1", "property": "orbital make-up of the electronic states", "method": {"name": "r²SCAN+rVV10, with Löwdin's projections of the states", "program": "our DFT code", "known_error": "In our tests on 61 crystals, our DFT code and VASP agreed within 0.05 eV on a centre and 1 point on a share nine times in ten, but another choice of orbitals often changes a share by 10 to 60% of itself, and typically moves a centre by 0.1 eV, or by 0.3 for an early metal's d and 0.7 for a metal's p."}, "notes": ["Our DFT code projects the states on free atoms' orbitals, made orthogonal by Löwdin's method, and our own script averages over energy, so counts and shares are approximate.", "A shell's centre is the mean energy of the middle 80% of its filled states, over all its element's atoms, and its marks are the means around their 10% and 90% points. Its count includes its share of the bonds, so a formally empty shell has one too.", "What a shell has below the lowest energy that is counted, as in the 2s bands of N, O and F, is left out, so its count can be short.", "Energies are from the valence-band top, and states are counted down to −12 eV, or −17 for As 4s. A shell may have gaps between its marks, so its centre is a mean and needn't be a level. Weight in a distant band can pull a mark far out, and the centre too.", "The shares of the highest filled and the lowest empty state are means over any states that are degenerate with them. Those within 0.3 eV can differ, since a flatter band nearby can outweigh that state.", "The rest of the states lies in shells that aren't named, such as most elements' outer s, or in no orbital, as between the atoms.", "The remaining notes are on the crystal's structure and ground state.", "The gap in r²SCAN+rVV10 is typically 20 to 30% too narrow, by our tests."], "values": {"filled_shells": {"H 1s": {"electrons_per_atom": 0.3, "centre_eV": -6.3, "lower_mark_eV": -9.0, "upper_mark_eV": -3.3}, "As 4s": {"electrons_per_atom": 0.6, "centre_eV": -9.41, "lower_mark_eV": -10.9, "upper_mark_eV": -5.8}, "As 4p": {"electrons_per_atom": 1.2, "centre_eV": -5.24, "lower_mark_eV": -7.6, "upper_mark_eV": -2.5}, "O 2p": {"electrons_per_atom": 4.9, "centre_eV": -2.57, "lower_mark_eV": -7.0, "upper_mark_eV": -0.4}}, "shares_within_0.3_eV_of_the_valence_band_top_percent": {"O 2p": 98, "the rest": 1}, "shares_within_0.3_eV_of_the_conduction_band_bottom_percent": {"As 4s": 38, "O 2p": 31, "H 1s": 12, "As 4p": 1, "the rest": 19}, "shares_of_the_highest_filled_state_percent": {"O 2p": 98, "the rest": 1}, "shares_of_the_lowest_empty_state_percent": {"As 4s": 37, "O 2p": 29, "H 1s": 14, "the rest": 20}}, "structure": {"cell": {"a": 4.666, "b": 5.645, "c": 7.128, "alpha": 100.49, "beta": 98.03, "gamma": 100.67}, "sites": [["H", "1a", 0, 0, 0], ["H", "2i", 0.2205, 0.6654, 0.8937], ["H", "2i", 0.439, 0.3009, 0.3293], ["As", "1f", 0.5, 0, 0.5], ["As", "2i", 0.1079, 0.2591, 0.7727], ["O", "2i", 0.0004, 0.794, 0.021], ["O", "2i", 0.1817, 0.735, 0.3979], ["O", "2i", 0.3228, 0.5515, 0.8169], ["O", "2i", 0.3341, 0.0633, 0.7229], ["O", "2i", 0.3096, 0.1986, 0.3945]], "relaxed_in": "r²SCAN+rVV10", "starting_structure": "a calculated one from the Materials Project"}, "ground_state": {"method": "r²SCAN+rVV10", "program": "our DFT code", "energy_above_hull_meV_per_atom": 0, "magnetic_order": "none"}, "run_times": {"this_property": ["Our DFT code, r²SCAN+rVV10 single point with density of states (18 atoms, 120 k-points, 960-point k-mesh for the density of states): 26 s on 16 vCPUs (AMD EPYC)."]}}